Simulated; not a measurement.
{"formula": "Rb2CrAs2", "space_group": "Ibam", "property": "electric field gradients and quadrupole couplings", "method": {"name": "r²SCAN+rVV10", "program": "dft", "known_error": "In our tests on 74 crystals, none a known magnet or with a U, 83 quadrupole couplings lay typically 10% from the measured ones, but small ones can be far off, and in four salts with nearly degenerate d orbitals Fe's Mössbauer splittings were mostly 1.6 to 3 times too large."}, "notes": ["The gradients are for atoms at rest. Vzz is the tensor's principal value of largest size. A coupling is the size of eQVzz/h, for the isotope's tabulated quadrupole moment Q (Stone, IAEA, INDC(NDS)-0833, 2021).", "The gradients are those of the magnetic state, whose order, uneven filling of the orbitals or slight distortion can give a site a gradient or an asymmetry that the structure's symmetry forbids. Where it makes a site's atoms differ, the largest is given. An NQR line leaves out the hyperfine field of that order, which would split it.", "The remaining notes are on the crystal's structure and ground state.", "r²SCAN puts the magnetic metals Cr, Fe and Co too low in energy beside many of their compounds, so one that has been made can seem unstable, most of all where that element is among its competing phases.", "r²SCAN+rVV10 can give a metal moments that are too large, or that the real one lacks, and can choose the wrong order."], "caution": "Some of these results are doubtful; see the notes after them.", "structure": {"cell": {"a": 7.346, "b": 13.675, "c": 6.394}, "sites": [["Rb", "8j", 0.1522, 0.3491, 0], ["Cr", "4a", 0, 0, 0.25], ["As", "8j", 0.1722, 0.0938, 0]], "relaxed_in": "r²SCAN+rVV10", "starting_structure": "a guess, made by putting other elements into another crystal's structure, and relaxing or resizing it with learned potentials"}, "values": {"sites": {"Rb": {"Vzz_1e21_V_per_m2": -2.98, "asymmetry": 0.26, "isotope": "87Rb", "quadrupole_coupling_size_MHz": 9.63, "highest_NQR_line_MHz": 4.87}, "Cr": {"Vzz_1e21_V_per_m2": -3.46, "asymmetry": 0.06, "isotope": "53Cr", "quadrupole_coupling_size_MHz": 12.6, "highest_NQR_line_MHz": 6.28}, "As": {"Vzz_1e21_V_per_m2": 9.47, "asymmetry": 0.4, "Vzz_axis": "at 89° to its shortest bond (to Cr)", "isotope": "75As", "quadrupole_coupling_size_MHz": 71.2, "highest_NQR_line_MHz": 36.6}}}, "ground_state": {"method": "r²SCAN+rVV10", "program": "dft", "energy_above_hull_meV_per_atom": 46, "magnetic_order": "ferromagnetic", "kind_of_order_is_decided_in_this_method": false}, "notes_on_the_results": {"notes": ["By Löwdin's projections, As's p orbital along the axis of Vzz holds 1.35 electrons, and the two across it 1.40 each on average. These counts move charge from anions to cations, so they compare only between sites with like neighbours, and to about 0.03 electron. In our tests an imbalance of under 0.2 electron followed the gradient poorly.", "At Rb and Cr, a coarser mesh of k-points may change the gradient by up to a quarter, or by 0.04 × 10²¹ V/m² where it is small.", "The remaining notes are on the crystal's structure and ground state.", "The magnetic order is undecided, since the lowest states are too close to rank with confidence."]}, "run_times": {"this_property": ["r²SCAN+rVV10 single point with electric field gradients, 2 runs (10 atoms, spin-polarised): 39 s (600 k-points) and 82 s (1,280 k-points) on 16 vCPUs (AMD EPYC).", "r²SCAN+rVV10 single point (10 atoms, 384 k-points, spin-polarised): 43 s on 16 vCPUs (AMD EPYC).", "Together these used 44 vCPU-minutes."]}}